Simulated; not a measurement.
{"material": "amorphous SiO₂/largely crystalline HfO₂ with an oxide layer of 75% Tl and 25% Sc", "family": "dipole layers between amorphous silica and largely crystalline hafnia", "design": {"dopant": "Sc", "codopant": "Tl", "share": 75}, "added_cations_1e14_per_cm2": {"Sc": 1.81, "Tl": 5.44}, "method": "Learned potentials made this structure. NEP89 quenched the two films, and PET-MAD relaxed them, and then, with every mass set to 25 u, melted the middle of the stack at 5000 K, held it at 3200 K for 4.5 ps, cooled it to 1400 K in 9 ps and then to 100 K, and relaxed it. r²SCAN at 500 eV (PAW, Γ point, dipole correction) then relaxed it for up to 12 steps, towards 0.12 eV/Å. Atoms tagged 0 stayed where the potentials put them, and those tagged 2 moved as one body. The undoped stacks' and crystalline oxides' values were calculated beforehand in the DFT code, with the same PAW files. A threshold shift is the vacuum step of a blank, which is the same stack with a layer of HfO₂, less this stack's.", "check_against_measurements": "This method missed its check: for six elements, differences between mean shifts were 0.32 V off, where 0.25 was allowed and predicting no change gives 0.44. That supports a large change's direction, and not its size. The other quantities are unchecked. Measured with Sc alone, in other stacks: −0.05 V for a whole film of its oxide, with fixed charge taken out (Adachi et al., ECS Transactions 11(4), 157, 2007). No measured shift was compared for Tl.", "limits": "There is no silicon channel, gate metal or fixed charge, and the layer was put at the interface by hand. The potentials have no explicit long-range electrostatics. PET-MAD's energies favour large dipoles more than r²SCAN's do, so it probably exaggerates differences between layers. The slab's free faces can set its gap. The melt's height is fixed by an assumed volume for each oxide, which the added thickness mostly repeats.", "note": "This is one small glass. Its step scatters from glass to glass by 0.6 to 1.2 V, depending on the layer, so only the mean of many is a prediction. A state's shares are as the DFT code divides it among the atoms, and another division would give other shares.", "zero_of_the_shifts": "The blank only adds HfO₂ to HfO₂, which should shift nothing, yet its vacuum step lies 0.26 ± 0.05 V from that of the stack with no layer, for an unknown cause. So the zero of these shifts is unsure by about that much, and those from the blank were mostly more negative than the measured ones.", "threshold_shift_of_all_cells_V": {"mean": -1.043, "standard_error": 0.072, "cells": 125, "mean_from_the_stack_with_no_layer": -0.776}, "r2SCAN": {"vacuum_step_hafnia_less_silica_eV": -0.614, "slab_gap_eV": 3.507, "highest_filled_state_shares": {"Si": 0.02, "O": 0.63, "Hf": 0.02, "Tl": 0.32, "Sc": 0.01}, "lowest_empty_state_shares": {"Si": 0.01, "O": 0.37, "Hf": 0.07, "Tl": 0.53, "Sc": 0.01}, "threshold_shift_V": -1.299, "largest_force_left_eV_per_angstrom": 0.115, "dopants": {"Sc": {"effective_coordination_number": 4.05, "oxygen_bond_angstrom": 1.982, "share_of_its_oxygens_on_Si": 0.75, "share_of_its_oxygens_on_Hf": 0.25}, "Tl": {"effective_coordination_number": 3.87, "oxygen_bond_angstrom": 2.704, "share_of_its_oxygens_on_Si": 0.57, "share_of_its_oxygens_on_Hf": 0.48}}, "Si_O_Si_bridges": 43, "oxygens_on_one_Si": 10, "O_O_bonds": 0}, "structure_from_the_learned_potentials": {"cell_angstrom": [10.5, 10.5, 29.0], "elements": "Si Si O O O O Si Si O Si Si Si O O Si O O O O O Si Si Si O Si Si O O Si Si O Si O O O O O Si Si O O O O O O O O O O O Si O Si O O O Si O O O Si O O O O O O O O Si Si O O O O O O O O Hf Hf O Hf Hf O O Hf O O Hf Hf O O O Hf O O O O O O O Hf O O Hf Hf Hf Hf O O Hf Hf O O O Hf Hf O O O O O O Hf O O Hf Hf O O O O Hf O O Hf O O O Hf O Hf O O Tl Tl O O Sc Tl Tl Sc Tl Tl O O O", "tags": "01010001011101111101010101100000111011110001101110110101101000011001101012222211222222211221121212121111111222211221222111212212121221111122111111111111111111", "positions_angstrom": [[0.085, 1.847, 6.283], [0.937, 7.968, 9.225], [5.733, 1.923, 8.945], [0.584, 2.855, 12.31], [9.48, 2.924, 5.652], [9.494, 8.159, 6.223], [8.336, 3.964, 6.278], [10.027, 9.337, 11.271], [6.788, 7.422, 5.993], [3.347, 4.51, 10.885], [6.797, 1.872, 10.153], [1.723, 10.468, 15.036], [6.843, 3.628, 5.704], [0.07, 6.976, 14.09], [4.604, 7.398, 11.074], [9.665, 9.057, 15.6], [3.577, 8.206, 11.972], [6.201, 10.377, 13.868], [8.656, 5.58, 6.174], [6.02, 7.339, 11.888], [0.212, 9.227, 6.574], [0.332, 4.07, 11.288], [4.4, 2.756, 8.55], [6.402, 4.936, 12.757], [8.275, 7.118, 6.655], [8.772, 7.136, 9.715], [0.923, 8.622, 10.726], [4.267, 8.167, 5.211], [3.259, 9.254, 5.962], [3.869, 7.798, 8.33], [1.657, 8.867, 5.85], [5.261, 3.991, 5.965], [4.039, 3.871, 12.221], [8.207, 6.557, 13.279], [10.056, 5.236, 12.108], [4.216, 2.88, 5.34], [9.672, 9.192, 12.886], [6.762, 1.006, 12.901], [9.614, 5.732, 13.594], [3.578, 3.374, 9.761], [1.594, 2.156, 5.734], [10.28, 0.24, 6.087], [2.362, 7.375, 8.758], [4.79, 8.115, 9.619], [8.821, 8.573, 10.487], [8.092, 7.309, 8.275], [8.28, 1.745, 9.534], [1.636, 9.84, 16.531], [6.441, 3.26, 10.937], [3.715, 9.208, 7.532], [5.64, 3.589, 12.309], [7.927, 6.096, 10.64], [5.203, 6.975, 5.891], [4.158, 5.88, 10.64], [8.313, 3.641, 7.859], [5.754, 2.312, 13.309], [7.166, 6.22, 12.087], [0.012, 2.103, 7.884], [10.329, 6.77, 9.327], [4.516, 6.73, 7.33], [3.172, 1.799, 6.011], [5.078, 5.465, 5.265], [3.427, 1.845, 7.622], [1.778, 4.762, 10.965], [10.048, 3.632, 9.929], [3.462, 0.288, 5.454], [4.916, 3.97, 7.577], [1.42, 9.123, 14.103], [6.546, 0.718, 11.283], [9.313, 2.744, 8.753], [10.375, 8.577, 14.23], [0.502, 9.185, 8.192], [0.596, 2.567, 20.004], [4.451, 4.264, 21.976], [1.975, 2.508, 23.733], [4.784, 6.013, 23.787], [10.033, 2.506, 23.788], [1.975, 6.011, 23.734], [8.66, 0.735, 18.068], [9.58, 6.019, 18.527], [3.341, 9.51, 22.26], [7.224, 9.512, 23.732], [5.929, 7.759, 23.362], [0.677, 4.256, 23.363], [4.451, 0.761, 21.977], [1.923, 7.761, 21.775], [0.676, 7.757, 23.362], [0.274, 7.671, 17.938], [8.221, 1.569, 13.192], [0.679, 0.757, 23.363], [8.592, 9.509, 22.26], [9.626, 4.618, 14.716], [5.607, 4.468, 18.092], [9.703, 0.758, 21.976], [4.384, 2.712, 18.186], [7.174, 7.757, 21.775], [3.123, 0.514, 14.489], [1.975, 9.509, 23.733], [0.632, 9.661, 19.417], [7.225, 6.012, 23.735], [3.459, 0.819, 18.266], [3.061, 9.482, 20.089], [6.968, 4.23, 19.622], [5.866, 6.016, 20.046], [0.558, 1.044, 14.676], [1.622, 7.854, 19.632], [1.731, 4.309, 19.666], [3.34, 6.013, 22.261], [5.926, 0.76, 23.363], [4.783, 9.51, 23.787], [7.221, 2.509, 23.732], [4.262, 9.366, 18.195], [10.345, 9.794, 17.508], [10.034, 6.007, 23.785], [1.924, 4.26, 21.777], [4.951, 9.749, 16.408], [8.59, 2.507, 22.261], [8.591, 6.008, 22.26], [4.781, 2.513, 23.789], [8.285, 9.421, 20.17], [0.338, 4.321, 18.077], [3.013, 7.65, 18.155], [9.701, 4.256, 21.977], [8.4, 2.511, 20.119], [3.341, 2.512, 22.26], [7.173, 0.759, 21.776], [3.122, 2.623, 20.073], [5.926, 4.261, 23.364], [9.753, 2.579, 18.536], [7.171, 4.261, 21.778], [8.362, 5.967, 20.136], [1.924, 0.762, 21.776], [9.702, 7.759, 21.973], [7.004, 7.793, 19.582], [0.567, 6.076, 19.926], [5.992, 2.302, 19.371], [7.325, 0.654, 19.636], [4.97, 2.334, 16.374], [4.452, 7.762, 21.974], [10.033, 9.507, 23.787], [1.895, 0.863, 19.597], [3.076, 5.999, 20.172], [4.41, 6.022, 18.659], [5.508, 7.625, 18.11], [8.176, 7.427, 18.027], [3.9, 7.945, 14.269], [7.266, 4.057, 15.635], [10.261, 0.393, 11.123], [3.086, 4.391, 18.105], [10.085, 1.262, 12.895], [1.672, 6.344, 16.219], [7.031, 8.117, 15.757], [4.928, 0.778, 15.198], [3.017, 10.481, 11.339], [1.57, 3.372, 14.711], [5.908, 9.752, 19.319], [0.642, 1.221, 17.895], [8.361, 4.234, 18.139]]}, "structure_after_r2SCAN": {"cell_angstrom": [10.5, 10.5, 29.0], "elements": "Si Si O O O O Si Si O Si Si Si O O Si O O O O O Si Si Si O Si Si O O Si Si O Si O O O O O Si Si O O O O O O O O O O O Si O Si O O O Si O O O Si O O O O O O O O Si Si O O O O O O O O Hf Hf O Hf Hf O O Hf O O Hf Hf O O O Hf O O O O O O O Hf O O Hf Hf Hf Hf O O Hf Hf O O O Hf Hf O O O O O O Hf O O Hf Hf O O O O Hf O O Hf O O O Hf O Hf O O Tl Tl O O Sc Tl Tl Sc Tl Tl O O O", "tags": "01010001011101111101010101100000111011110001101110110101101000011001101012222211222222211221121212121111111222211221222111212212121221111122111111111111111111", "positions_angstrom": [[0.085, 1.847, 6.283], [0.947, 7.976, 9.223], [5.733, 1.923, 8.945], [0.618, 2.887, 12.292], [9.48, 2.924, 5.652], [9.494, 8.159, 6.223], [8.336, 3.964, 6.278], [10.078, 9.354, 11.263], [6.788, 7.422, 5.993], [3.405, 4.504, 10.903], [6.815, 1.872, 10.13], [1.988, 10.522, 14.936], [6.843, 3.628, 5.704], [0.227, 7.029, 14.015], [4.658, 7.395, 11.059], [10.017, 9.107, 15.617], [3.671, 8.217, 11.985], [6.297, 10.342, 13.795], [8.656, 5.58, 6.174], [6.089, 7.329, 11.863], [0.212, 9.227, 6.574], [0.373, 4.089, 11.258], [4.4, 2.756, 8.55], [6.502, 4.935, 12.76], [8.275, 7.118, 6.655], [8.797, 7.138, 9.708], [0.961, 8.629, 10.719], [4.267, 8.167, 5.211], [3.259, 9.254, 5.962], [3.869, 7.798, 8.33], [1.657, 8.867, 5.85], [5.261, 3.991, 5.965], [4.122, 3.872, 12.234], [8.31, 6.602, 13.242], [10.129, 5.293, 12.048], [4.216, 2.88, 5.34], [9.837, 9.263, 12.906], [6.858, 0.986, 12.848], [9.742, 5.805, 13.541], [3.617, 3.361, 9.785], [1.594, 2.156, 5.734], [10.28, 0.24, 6.087], [2.362, 7.375, 8.758], [4.818, 8.102, 9.6], [8.861, 8.552, 10.531], [8.092, 7.309, 8.275], [8.291, 1.73, 9.506], [1.99, 9.9, 16.432], [6.496, 3.262, 10.923], [3.715, 9.208, 7.532], [5.727, 3.593, 12.31], [7.969, 6.075, 10.618], [5.203, 6.975, 5.891], [4.204, 5.875, 10.643], [8.313, 3.641, 7.859], [5.879, 2.307, 13.293], [7.248, 6.223, 12.078], [0.012, 2.103, 7.884], [10.346, 6.775, 9.308], [4.516, 6.73, 7.33], [3.172, 1.799, 6.011], [5.078, 5.465, 5.265], [3.427, 1.845, 7.622], [1.836, 4.755, 10.952], [10.06, 3.645, 9.915], [3.462, 0.288, 5.454], [4.916, 3.97, 7.577], [1.66, 9.183, 14.001], [6.578, 0.709, 11.245], [9.313, 2.744, 8.753], [10.631, 8.632, 14.199], [0.502, 9.185, 8.192], [1.14, 2.668, 19.958], [5.006, 4.364, 21.939], [2.53, 2.608, 23.697], [5.339, 6.113, 23.751], [10.588, 2.606, 23.752], [2.53, 6.111, 23.698], [9.173, 0.826, 18.027], [10.119, 6.104, 18.483], [3.896, 9.61, 22.224], [7.778, 9.612, 23.696], [6.484, 7.859, 23.326], [1.232, 4.356, 23.326], [5.006, 0.861, 21.94], [2.478, 7.861, 21.738], [1.231, 7.857, 23.325], [0.814, 7.752, 17.908], [8.323, 1.519, 13.144], [1.234, 0.856, 23.327], [9.147, 9.609, 22.224], [9.773, 4.683, 14.654], [6.144, 4.553, 18.081], [10.258, 0.858, 21.939], [4.907, 2.806, 18.192], [7.729, 7.857, 21.738], [3.39, 0.586, 14.411], [2.53, 9.608, 23.697], [1.174, 9.745, 19.389], [7.78, 6.112, 23.698], [3.968, 0.911, 18.239], [3.604, 9.568, 20.053], [7.521, 4.323, 19.59], [6.412, 6.112, 20.019], [0.793, 1.077, 14.606], [2.162, 7.938, 19.604], [2.272, 4.411, 19.626], [3.895, 6.113, 22.224], [6.481, 0.859, 23.326], [5.338, 9.609, 23.751], [7.776, 2.608, 23.696], [4.792, 9.458, 18.203], [10.791, 9.863, 17.516], [10.589, 6.107, 23.749], [2.478, 4.36, 21.741], [5.32, 9.821, 16.371], [9.145, 2.606, 22.225], [9.146, 6.108, 22.224], [5.336, 2.613, 23.752], [8.841, 9.522, 20.129], [0.88, 4.414, 18.031], [3.543, 7.741, 18.112], [10.256, 4.355, 21.94], [8.953, 2.613, 20.076], [3.896, 2.612, 22.224], [7.728, 0.859, 21.74], [3.666, 2.724, 20.035], [6.481, 4.361, 23.327], [10.298, 2.678, 18.49], [7.726, 4.361, 21.741], [8.908, 6.066, 20.092], [2.479, 0.862, 21.739], [10.257, 7.858, 21.937], [7.558, 7.901, 19.555], [1.101, 6.162, 19.886], [6.538, 2.39, 19.336], [7.871, 0.758, 19.612], [5.461, 2.404, 16.367], [5.007, 7.861, 21.937], [10.588, 9.607, 23.751], [2.41, 0.955, 19.557], [3.614, 6.107, 20.138], [4.961, 6.12, 18.646], [6.049, 7.73, 18.096], [8.728, 7.551, 17.999], [4.516, 8.129, 14.215], [7.435, 4.206, 15.656], [10.266, 0.411, 11.073], [3.628, 4.499, 18.075], [10.203, 1.248, 12.874], [2.226, 6.624, 16.142], [7.493, 8.193, 15.785], [5.175, 0.866, 15.196], [3.082, 10.494, 11.472], [1.621, 3.516, 14.669], [6.468, 9.866, 19.267], [1.156, 1.292, 17.872], [8.885, 4.33, 18.091]]}, "run_times": ["melt and quench of 2 cells with the learned potential PET-MAD, 64 runs (158 atoms): 2,250 to 5,019 s each on 4 vCPUs (AMD EPYC, Intel Xeon).", "r²SCAN relaxation, 125 runs (158 atoms): 89 to 966 s each on 16 vCPUs (AMD EPYC, Intel Xeon).", "HSE06 single point, 4 runs (158 atoms): 521 to 695 s each on 16 vCPUs (AMD EPYC, Intel Xeon)."]}